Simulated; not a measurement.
{"formula": "YFe2SiC", "space_group": "Cmcm", "property": "altermagnetism and spin splitting", "method": {"name": "r²SCAN", "program": "dft", "known_error": "Its classing of a given order agreed with a second analysis for all 137 antiferromagnets in our tests, so it is as sure as the calculated order and structure."}, "notes": ["The remaining notes are on the crystal's structure and ground state.", "r²SCAN can give a metal moments that are too large, or that the real one lacks, and can choose the wrong order."], "structure": {"cell": {"a": 3.607, "b": 10.672, "c": 7.05}, "sites": [["Y", "4c", 0, 0.4579, 0.25], ["Fe", "8f", 0, 0.1665, 0.0548], ["Si", "4c", 0, 0.7332, 0.25], ["C", "4a", 0, 0, 0]], "relaxed_in": "r²SCAN", "starting_structure": "a calculated one from the Materials Project"}, "values": {"is_altermagnet": false, "largest_spin_moment_within_a_sphere_μB": 1.85, "best_other_order_less_best_altermagnet_meV_per_magnetic_atom": -123}, "ground_state": {"method": "r²SCAN", "program": "dft", "energy_above_hull_meV_per_atom": 0, "magnetic_order": "antiferromagnetic"}, "notes_on_the_results": {"notes": ["In the calculated order, spins are parallel out to 3.61 Å, and opposed in all of the Fe–Fe pairs at 3.64 Å and in none at 4.30 Å. The real crystal's pattern can be another.", "It isn't an altermagnet, since a translation takes one spin's atoms to the other's, which makes the two spins' bands the same at every k-point. Of the orders that were searched, the best altermagnet lies 123 meV per Fe higher. That compares the best order of each sort on the structure and k-points of the search's rougher runs, and so leaves out what each gains by relaxing."]}}